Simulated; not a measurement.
{"series": "Competing phases: rutile TiO₂ with n times 1 Al for Ti and 1 P for Ti, in the lowest arrangement found, stress-free", "what_changes": "the share", "about": "These values are gathered from the members' own records, and the series may have further members that aren't given here. A pair of members is compared in the methods that have both. The methods disagree on it if two put it in opposite orders, each by more than any stated margin, and it's otherwise too close to tell if one is within that margin. Signs are counted likewise. A percentage is null where the mean size is within the margin. Agreement between methods doesn't show that they're right.", "quantities": [{"quantity": "the anatase phase's energy over the rutile one's, in meV per formula unit", "methods_and_checks": [{"for": ["n = 0"], "about": "DFT in VASP at 0 K, in small ordered cells, from structures that the learned potential PET-MAD proposed. Each functional has its own relaxations, but for HSE06, which is on the r²SCAN+rVV10 structures. Of the checks against measurements that bear on such cells, r²SCAN+rVV10 passed none and missed 1, as the members' records say. Every method here puts undoped anatase, brookite and α-PbO₂-type TiO₂ below rutile, though all three are measured to lie above it."}, {"for": ["n = 1 in 16 formula units, Ti₁₄AlPO₃₂", "n = 1 in 8 formula units, Ti₆AlPO₁₆"], "about": "DFT in VASP at 0 K, in small ordered cells, from structures that the learned potential PET-MAD proposed. Each functional has its own relaxations, but for HSE06, which is on the r²SCAN+rVV10 structures. Of the checks against measurements that bear on such cells, r²SCAN+rVV10 passed none and missed 1, as the members' records say. A doped cell is one arrangement in one shape of cell, either of which can decide the sign of a change. Every method here puts undoped anatase, brookite and α-PbO₂-type TiO₂ below rutile, though all three are measured to lie above it."}], "members": [{"member": "n = 0", "r²SCAN+rVV10": -4.3, "PBEsol": -62.8, "LDA": -34.6, "HSE06": -91.3}, {"member": "n = 1 in 16 formula units, Ti₁₄AlPO₃₂", "r²SCAN+rVV10": 8.6, "PBEsol": -43.3, "LDA": -21.0, "HSE06": -71.0}, {"member": "n = 1 in 8 formula units, Ti₆AlPO₁₆", "note": "As the cell repeats, its added P and Al atoms form endless sheets of sites under 4.7 Å apart.", "r²SCAN+rVV10": -1.5, "PBEsol": -47.7, "LDA": -14.5, "HSE06": -82.3}], "agreement": {"margin": 1.5, "all methods": {"on_each_member's_sign": {"agree": 1, "disagree": 1, "too_close_to_tell": 1}, "on_each_pair's_order": {"agree": 2, "disagree": 1}}, "PBEsol against r²SCAN+rVV10": {"on_each_member's_sign": {"agree": 1, "disagree": 1, "too_close_to_tell": 1}, "on_each_pair's_order": {"agree": 3, "disagree": 0}, "mean_difference": -52.2, "mean_absolute_difference_as_percent_of_the_mean_size": 1087.5, "mean_absolute_difference_in_changes_between_members_as_percent_of_their_mean_size": 95.3}, "LDA against r²SCAN+rVV10": {"on_each_member's_sign": {"agree": 1, "disagree": 1, "too_close_to_tell": 1}, "on_each_pair's_order": {"agree": 2, "disagree": 1}, "mean_difference": -24.3, "mean_absolute_difference_as_percent_of_the_mean_size": 506.2, "mean_absolute_difference_in_changes_between_members_as_percent_of_their_mean_size": 134.1}, "HSE06 against r²SCAN+rVV10": {"on_each_member's_sign": {"agree": 1, "disagree": 1, "too_close_to_tell": 1}, "on_each_pair's_order": {"agree": 3, "disagree": 0}, "mean_difference": -82.5, "mean_absolute_difference_as_percent_of_the_mean_size": 1718.1, "mean_absolute_difference_in_changes_between_members_as_percent_of_their_mean_size": 57.4}}}, {"quantity": "the brookite phase's energy over the rutile one's, in meV per formula unit", "methods_and_checks": [{"for": ["n = 0"], "about": "DFT in VASP at 0 K, in small ordered cells, from structures that the learned potential PET-MAD proposed. Each functional has its own relaxations, but for HSE06, which is on the r²SCAN+rVV10 structures. Of the checks against measurements that bear on such cells, r²SCAN+rVV10 passed none and missed 1, as the members' records say. Every method here puts undoped anatase, brookite and α-PbO₂-type TiO₂ below rutile, though all three are measured to lie above it."}, {"for": ["n = 1 in 16 formula units, Ti₁₄AlPO₃₂", "n = 1 in 8 formula units, Ti₆AlPO₁₆"], "about": "DFT in VASP at 0 K, in small ordered cells, from structures that the learned potential PET-MAD proposed. Each functional has its own relaxations, but for HSE06, which is on the r²SCAN+rVV10 structures. Of the checks against measurements that bear on such cells, r²SCAN+rVV10 passed none and missed 1, as the members' records say. A doped cell is one arrangement in one shape of cell, either of which can decide the sign of a change. Every method here puts undoped anatase, brookite and α-PbO₂-type TiO₂ below rutile, though all three are measured to lie above it."}], "members": [{"member": "n = 0", "r²SCAN+rVV10": -15.7, "PBEsol": -41.3, "LDA": -31.4, "HSE06": -40.8}, {"member": "n = 1 in 16 formula units, Ti₁₄AlPO₃₂", "r²SCAN+rVV10": 4.5, "PBEsol": -28.2, "LDA": -42.0, "HSE06": -2.0}, {"member": "n = 1 in 8 formula units, Ti₆AlPO₁₆", "note": "As the cell repeats, its added P and Al atoms form endless sheets of sites under 4.7 Å apart. The brookite cell is partly rebuilt, since its framework has 1 bond that the ideal phase lacks.", "r²SCAN+rVV10": -51.0, "PBEsol": -63.7, "LDA": -65.0, "HSE06": -62.2}], "agreement": {"margin": 1.5, "all methods": {"on_each_member's_sign": {"agree": 2, "disagree": 1}, "on_each_pair's_order": {"agree": 2, "disagree": 1}}, "PBEsol against r²SCAN+rVV10": {"on_each_member's_sign": {"agree": 2, "disagree": 1}, "on_each_pair's_order": {"agree": 3, "disagree": 0}, "mean_difference": -23.7, "mean_absolute_difference_as_percent_of_the_mean_size": 99.7, "mean_absolute_difference_in_changes_between_members_as_percent_of_their_mean_size": 36.0}, "LDA against r²SCAN+rVV10": {"on_each_member's_sign": {"agree": 2, "disagree": 1}, "on_each_pair's_order": {"agree": 2, "disagree": 1}, "mean_difference": -25.4, "mean_absolute_difference_as_percent_of_the_mean_size": 107.0, "mean_absolute_difference_in_changes_between_members_as_percent_of_their_mean_size": 58.6}, "HSE06 against r²SCAN+rVV10": {"on_each_member's_sign": {"agree": 2, "disagree": 1}, "on_each_pair's_order": {"agree": 3, "disagree": 0}, "mean_difference": -14.3, "mean_absolute_difference_as_percent_of_the_mean_size": 60.1, "mean_absolute_difference_in_changes_between_members_as_percent_of_their_mean_size": 33.5}}}, {"quantity": "the α-PbO₂-type phase's energy over the rutile one's, in meV per formula unit", "methods_and_checks": [{"for": ["n = 0"], "about": "DFT in VASP at 0 K, in small ordered cells, from structures that the learned potential PET-MAD proposed. Each functional has its own relaxations, but for HSE06, which is on the r²SCAN+rVV10 structures. Of the checks against measurements that bear on such cells, r²SCAN+rVV10 passed none and missed 1, as the members' records say. Every method here puts undoped anatase, brookite and α-PbO₂-type TiO₂ below rutile, though all three are measured to lie above it."}, {"for": ["n = 1 in 16 formula units, Ti₁₄AlPO₃₂", "n = 1 in 8 formula units, Ti₆AlPO₁₆"], "about": "DFT in VASP at 0 K, in small ordered cells, from structures that the learned potential PET-MAD proposed. Each functional has its own relaxations, but for HSE06, which is on the r²SCAN+rVV10 structures. Of the checks against measurements that bear on such cells, r²SCAN+rVV10 passed none and missed 1, as the members' records say. A doped cell is one arrangement in one shape of cell, either of which can decide the sign of a change. Every method here puts undoped anatase, brookite and α-PbO₂-type TiO₂ below rutile, though all three are measured to lie above it."}], "members": [{"member": "n = 0", "r²SCAN+rVV10": -26.6, "PBEsol": -22.4, "LDA": -28.5, "HSE06": -6.2}, {"member": "n = 1 in 16 formula units, Ti₁₄AlPO₃₂", "r²SCAN+rVV10": -5.5, "PBEsol": -9.0, "LDA": -39.7, "HSE06": 31.3}, {"member": "n = 1 in 8 formula units, Ti₆AlPO₁₆", "note": "As the cell repeats, its added P and Al atoms form endless sheets of sites under 4.7 Å apart.", "r²SCAN+rVV10": -16.5, "PBEsol": -29.9, "LDA": -73.1, "HSE06": 28.0}], "agreement": {"margin": 1.5, "all methods": {"on_each_member's_sign": {"agree": 1, "disagree": 2}, "on_each_pair's_order": {"agree": 1, "disagree": 2}}, "PBEsol against r²SCAN+rVV10": {"on_each_member's_sign": {"agree": 3, "disagree": 0}, "on_each_pair's_order": {"agree": 2, "disagree": 1}, "mean_difference": -4.23, "mean_absolute_difference_as_percent_of_the_mean_size": 43.4, "mean_absolute_difference_in_changes_between_members_as_percent_of_their_mean_size": 83.4}, "LDA against r²SCAN+rVV10": {"on_each_member's_sign": {"agree": 3, "disagree": 0}, "on_each_pair's_order": {"agree": 1, "disagree": 2}, "mean_difference": -30.9, "mean_absolute_difference_as_percent_of_the_mean_size": 190.7, "mean_absolute_difference_in_changes_between_members_as_percent_of_their_mean_size": 259.2}, "HSE06 against r²SCAN+rVV10": {"on_each_member's_sign": {"agree": 1, "disagree": 2}, "on_each_pair's_order": {"agree": 3, "disagree": 0}, "mean_difference": 33.9, "mean_absolute_difference_as_percent_of_the_mean_size": 209.3, "mean_absolute_difference_in_changes_between_members_as_percent_of_their_mean_size": 114.2}}}]}